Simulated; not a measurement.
{"formula": "MnTa2F12", "space_group": "P-1", "property": "Bader charges", "method": {"name": "r²SCAN+U+rVV10 (U = 1.7 eV on Mn), with Bader's analysis of the density", "program": "our DFT code", "known_error": "In our tests on over 100 crystals, our DFT code's and VASP's mean charges of an element differed by 0.01 e in the median, and by about 0.3 e at most, in perchlorates, where our DFT code's match a calculation with all the electrons."}, "notes": ["Sites are numbered by element in the order of the structure's list, and are given only where an element's atoms differ by 0.05 e or more.", "A Bader charge is not an oxidation state: in a salt it's usually smaller, and in an alloy it also counts how the atoms share the space.", "Our own script averages the atoms' charges, and gives any maximum of the density on a bond between two like atoms of a non-metal or metalloid to those atoms.", "The values leave out spin–orbit coupling.", "The remaining notes are on the crystal's structure and ground state.", "In our tests on five chlorides and bromides, the gap in r²SCAN with a U was up to 1.5 eV too narrow. We have tested no fluoride, whose gap may be several eV too narrow.", "With spin–orbit coupling a gap in r²SCAN+U+rVV10 is usually too narrow, so it needn't be nearer the real one than the gap without.", "r²SCAN+U+rVV10 can choose the wrong magnetic order, or give one to a crystal that really has none."], "caution": "The crystal's structure or ground state is in some doubt; see the notes after the results.", "values": {"mean_charges_e": {"Mn": 1.7, "Ta": 3.28, "F": -0.69}, "charges_of_unlike_sites_e": {"F1": -0.63, "F2": -0.74, "F3": -0.74, "F4": -0.75, "F5": -0.64, "F6": -0.64}, "mean_basin_volumes_Å3": {"Mn": 9.9, "Ta": 8.7, "F": 14.7}}, "structure": {"cell": {"a": 4.993, "b": 5.465, "c": 8.732, "alpha": 74.54, "beta": 90.04, "gamma": 63.54}, "sites": [["Mn", "1a", 0, 0, 0], ["Ta", "2i", 0.2586, 0.5183, 0.7255], ["F", "2i", 0.0293, 0.2617, 0.4534], ["F", "2i", 0.0031, 0.7339, 0.8635], ["F", "2i", 0.0648, 0.2718, 0.7965], ["F", "2i", 0.466, 0.7351, 0.0704], ["F", "2i", 0.4478, 0.7472, 0.7086], ["F", "2i", 0.4662, 0.7323, 0.3723]], "relaxed_in": "r²SCAN+U+rVV10 (U = 1.7 eV on Mn)", "starting_structure": "a guess, made by putting other elements into another crystal's structure, and relaxing or resizing it with learned potentials"}, "ground_state": {"method": "r²SCAN+U+rVV10", "program": "our DFT code", "energy_above_hull_meV_per_atom": 0, "magnetic_order": "ferromagnetic", "kind_of_order_is_decided_in_this_method": false}, "notes_on_the_results": {"notes": ["The remaining notes are on the crystal's structure and ground state.", "The magnetic order is undecided, since the lowest states are too close to rank with confidence."]}, "run_times": {"this_property": ["Our DFT code, r²SCAN+U+rVV10 single point with Bader charges (15 atoms, 240 k-points, spin-polarised): 44 s on 16 vCPUs (AMD EPYC)."]}}